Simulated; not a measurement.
{"formula": "Ca11Al14O32", "space_group": "C2", "property": "vacancy", "of": {"defect": "Al vacancy", "site": ["Al", "4c", 0.2263, 0.8772, 0.2124], "charge": 0}, "method": {"name": "r²SCAN supercell, relaxed in a fixed cell", "program": "dft", "known_error": "In 25 pure metals the vacancy's energy was 0.3 eV from the measured one on average and up to 1.1 eV off, and five vacancies other than O's in compounds with a gap were 0.2 to 1.1 eV too low; no alloy or metallic compound was checked, and of magnetic compounds only two oxides, whose O vacancies were 0.3 and 0.9 eV too high."}, "notes": ["It is in a supercell of 114 atoms that repeats every 11.9 Å.", "In the compound the chemical potential of Al is at most its element's, and wherever it is lower, the vacancy costs less by as much.", "Only the neutral defect was calculated, though in a crystal with a gap a charged one may cost less.", "An element's sites are numbered in the order in which the structure lists them.", "The remaining notes are on the crystal's structure and ground state.", "The gap in r²SCAN is typically 20 to 30% too narrow, by our tests."], "caution": "Some of these results are doubtful; see the notes after them.", "values": {"formation_energy_with_its_atom_put_in_its_element_eV": 11.37, "the_same_with_no_atom_moved_eV": 13.8, "element_as": "fcc Al (space group Fm-3m)", "change_of_net_moment_muB": 1.0}, "structure": {"cell": {"a": 16.972, "b": 11.986, "c": 11.945, "beta": 134.74}, "sites": [["Ca", "2a", 0, 0, 0], ["Ca", "2a", 0, 0.4742, 0], ["Ca", "2b", 0, 0.7275, 0.5], ["Ca", "4c", 0.1124, 0.8637, 0.8609], ["Ca", "4c", 0.1338, 0.3558, 0.3882], ["Ca", "4c", 0.2477, 0.1111, 0.6321], ["Ca", "4c", 0.2499, 0.6098, 0.8871], ["Al", "2a", 0, 0.7359, 0], ["Al", "2b", 0, 0.9886, 0.5], ["Al", "4c", 0.017, 0.5936, 0.2498], ["Al", "4c", 0.0176, 0.1269, 0.2868], ["Al", "4c", 0.1255, 0.3592, 0.8735], ["Al", "4c", 0.2263, 0.8772, 0.2124], ["Al", "4c", 0.2325, 0.8434, 0.7496], ["Al", "4c", 0.2492, 0.6098, 0.6251], ["O", "4c", 0.0325, 0.2602, 0.7382], ["O", "4c", 0.0434, 0.4652, 0.8492], ["O", "4c", 0.0556, 0.6449, 0.1548], ["O", "4c", 0.0622, 0.0582, 0.4525], ["O", "4c", 0.0644, 0.6787, 0.748], ["O", "4c", 0.0683, 0.0458, 0.8844], ["O", "4c", 0.0948, 0.8274, 0.034], ["O", "4c", 0.1008, 0.8968, 0.6555], ["O", "4c", 0.1475, 0.5534, 0.436], ["O", "4c", 0.1497, 0.1633, 0.3613], ["O", "4c", 0.1805, 0.4235, 0.2456], ["O", "4c", 0.1918, 0.0145, 0.2232], ["O", "4c", 0.1926, 0.7106, 0.6571], ["O", "4c", 0.2148, 0.4128, 0.8607], ["O", "4c", 0.2174, 0.3052, 0.0659], ["O", "4c", 0.2189, 0.2957, 0.6302]], "relaxed_in": "r²SCAN", "starting_structure": "a calculated one from the Materials Project"}, "ground_state": {"method": "r²SCAN", "program": "dft", "energy_above_hull_meV_per_atom": 14, "magnetic_order": "none"}, "notes_on_the_results": {"notes": ["Of the sites that DFT relaxed, the cheapest is Al6.", "Relaxing moves the nearest atoms: 4 O by between 0.10 Å inwards and 0.32 Å outwards. That counts only the distance from the site, and the whole move is up to 1.55 Å. The distances that shorten by 0.4 Å or more, to under 3.6 Å, are 1 O–O from 2.92 to 1.33 Å, 1 Ca–O from 4.31 to 3.19 Å, 1 Ca–O from 3.82 to 3.39 Å, 1 Al–O from 3.81 to 2.70 Å, 1 O–O from 3.53 to 2.89 Å and 1 O–O from 4.91 to 3.44 Å.", "The crystal's gap in r²SCAN is 3.83 eV, and the vacancy leaves 2.0 electrons in it, about 0.5 eV above the valence band, and 1.0 empty states in it, about 1.2 eV above the valence band. Further filled levels lie up to about 0.2 eV above the valence band.", "Many real oxides, nitrides and halides trap a hole on one or two anions beside a cation's vacancy, and a functional without exact exchange tends to spread it. So such a vacancy's empty levels may lie much deeper in the gap, and nothing here shows that it is a shallow acceptor.", "A learned potential (PET-OMat) gave DFT its first guesses. It also pushed the atoms around this vacancy to look for other minima, and the lowest that it reached in that way led DFT to the form that counts. Such a search can miss a still lower one. 24 further starting structures for DFT, on three of the sites, had a new bond between two of the vacancy's anions, or one anion moved into the empty site. Those gave no clearly lower form. Also relaxed: Al6 from the undistorted crystal, 0.03 eV higher (its largest move is O's 2.29 Å, its shortest new contact is O–O at 1.33 Å and its highest filled level lies about 0.5 eV above the valence band); Al6 from a starting structure with an anion in the empty site, 0.25 eV higher (its largest move is O's 2.68 Å, its shortest new contact is O–O at 1.39 Å and its highest filled level lies about 0.5 eV above the valence band); Al6 from a starting structure with an anion in the empty site, 0.31 eV higher (its largest move is O's 2.19 Å, its shortest new contact is O–O at 1.39 Å and its highest filled level lies about 0.5 eV above the valence band); Al7 from a pushed guess, 0.60 eV higher; Al7 from a starting structure with bonded anions, 0.69 eV higher; Al3 from a pushed guess, 0.71 eV higher; Al7 from a starting structure with an anion in the empty site, 0.93 eV higher; Al3 from a starting structure with an anion in the empty site, 1.09 eV higher; Al6 from a starting structure with bonded anions, 1.25 eV higher; Al7 from the undistorted crystal, 1.72 eV higher; Al7 from a starting structure with bonded anions, 1.86 eV higher; Al3 from the undistorted crystal, 1.97 eV higher; and 7 more. Further sites were relaxed only with that potential, which can't rule out Al8, Al2, Al1 and 2 more."]}, "run_times": {"this_property": ["The learned potential PET-OMat, relaxations of a supercell with a vacancy (113 atoms, 8 defect positions): 2.7 min on 16 vCPUs (AMD EPYC).", "r²SCAN relaxation in a fixed cell, 61 runs (4 k-points): from 24 s (113 atoms, 8 steps) to 5.8 min (113 atoms, spin-polarised, 12 steps) on 16 vCPUs, summing to 1.9 h.", "r²SCAN single point, 57 runs (113 atoms, spin-polarised): from 22 s (4 k-points) to 2.6 min (12 k-points) on 16 vCPUs, summing to 53 min.", "r²SCAN single point, 2 runs (57 atoms): 19 s (2×2×2 k-mesh) and 57 s (24 k-points) on 4 vCPUs (Intel Xeon 6975P-C).", "Together these used 45 vCPU-hours.", "Its runs, timed or not, include those on the perfect crystal, but not any shared ones behind its element's energy."]}}